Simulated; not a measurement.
{"formula": "LiThAsO", "space_group": "P4/nmm", "property": "spin–orbit splittings at the band edges", "method": {"name": "r²SCAN with spin–orbit coupling", "program": "dft", "known_error": "In our tests on 11 semiconductors with no atom heavier than tellurium, r²SCAN's split-off energies were typically 5% under the measured ones (in Carrier and Wei, arXiv:cond-mat/0403409), while its gaps are usually too narrow, and its spin splittings have had only one test against measurement (Sakano et al., arXiv:1205.3005)."}, "notes": ["The bands, and so the gap, were made self-consistent with spin–orbit coupling, with no atom moved.", "The crystal has an inversion, which with time reversal keeps every level twofold, so no band's spins are split.", "The remaining notes are on the crystal's structure and ground state.", "With spin–orbit coupling a gap in r²SCAN is usually too narrow, so it needn't be nearer the real one than the gap without."], "values": {"r²SCAN_gap_without_the_coupling_eV": 0.86, "r²SCAN_gap_with_the_coupling_eV": 0.71, "valence_top_at": "Γ", "conduction_bottom_at": "Z", "valence_spin_splitting_meV": 0, "valence_spin_splitting_coefficient_α_eV_Å": 0, "conduction_spin_splitting_meV": 0, "conduction_spin_splitting_coefficient_α_eV_Å": 0}, "structure": {"origin_choice": 2, "cell": {"a": 3.972, "c": 8.957}, "sites": [["Li", "2a", 0.75, 0.25, 0], ["Th", "2c", 0.25, 0.25, 0.3498], ["As", "2c", 0.25, 0.25, 0.8137], ["O", "2b", 0.75, 0.25, 0.5]], "relaxed_in": "r²SCAN", "starting_structure": "a calculated one from the Open Quantum Materials Database"}, "ground_state": {"method": "r²SCAN", "program": "dft", "energy_above_hull_meV_per_atom": 0, "magnetic_order": "none"}, "notes_on_the_results": {"notes": ["Without the coupling, neither edge is a threefold level that lies clear of the other bands, so no split-off energy is given.", "The remaining notes are on the crystal's structure and ground state.", "At its size, the gap in r²SCAN is typically 20 to 40% too narrow, by our tests, and can be under half the real one."]}, "run_times": {"this_property": ["r²SCAN+SOC single point with band energies (8 atoms, 100 k-points, with a search for the band edges over many further k-points): 7 s on 16 vCPUs (AMD EPYC)."]}}